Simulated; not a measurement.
{"formula": "ZnGaON", "space_group": "Pca2_1", "property": "point defect", "of": {"defect": "C on N's site"}, "method": {"name": "r²SCAN supercell at one k-point, searched from several starting structures in PBEsol, relaxed in VASP, given its energies by single points in our DFT code, corrected for its size, and set against HSE06's band edges", "program": "VASP 6.6.1 for the supercells' structures, with our DFT code for their energies, our DFT code for the band edges and the permittivity, and pydefect 0.10.1 for the correction", "known_error": "Twenty-four acceptors' levels were 0.26 eV from measured ones on average, and mostly too deep; formation energies were 0.5 eV off for Schottky and Frenkel pairs, nearly all in halides, and a like calculation of neutral oxygen vacancies was 0.8 eV off. All those tests but the oxygen vacancies' had VASP's energies for the supercells, and not our DFT code's. The cells weren't relaxed again in our DFT code, which would usually change the energies only slightly. A capture's relaxation and emission peak are more sensitive to that."}, "notes": ["Charges from +1 to −1 were calculated, in a supercell of 64 atoms whose images lie 10.0 Å apart. There, at one mean-value k-point, away from Γ, VASP relaxed nine defect structures with PBEsol, and then, with r²SCAN, the best at each charge that the defect held. A relaxation stops, often at its first step in the second functional, once it is predicted to gain under 4 meV more in the first or 8 meV in the second, and that gain is counted. One that runs out of steps may have up to 50 meV left. The size correction (after Kumagai and Oba) uses a static permittivity of 9.0 to 10.6 by axis.", "Each charge's spin was chosen at a k-point that splits degenerate levels, and in PBEsol unless another came close there, so a higher one may be the true one. Only the nearest neighbours are listed, so longer bonds may be left out. HSE06 often makes so wide a gap too narrow, by a few tenths of an eV or, in the widest, by over 2 eV, so levels may lie further from one edge or both than is given, and one just inside the true gap may be missed. The edges' error also passes into the formation energies of charged states, and of those with a shallow or localised carrier.", "The remaining notes are on the crystal's structure and ground state.", "The gap of an oxide of Zn, Cd, In or tetravalent Sn in r²SCAN is often half the real one."], "values": {"host_band_gap_eV": 2.68, "stable_charges": [1, 0, -1], "transition_levels": [{"charges": "+1/0", "above_valence_band_eV": 0.67, "below_conduction_band_eV": 2.01}, {"charges": "0/-1", "above_valence_band_eV": 1.43, "below_conduction_band_eV": 1.25}], "formation_energy_with_fermi_level_at_valence_band_top_eV": {"+1": null, "0": 2.94, "-1": 4.36}, "formation_energy_with_fermi_level_in_mid_gap_eV": 2.94, "growth_for_these_energies": {"chemical_potentials_from_elements_at_0_K_eV": {"C": 0.0, "N": -0.81}, "in_equilibrium_with": ["elemental C", "elemental Zn", "solid GaN from the Materials Project", "solid ZnO from the Materials Project", "solid ZnGa₂O₄ from the Materials Project"]}, "unpaired_electrons": {"+1": null, "0": 1, "-1": 0}, "capture_of_a_carrier": {"charge_before": -1, "captures": "hole", "zero_phonon_line_eV": 1.43, "relaxation_energy_eV": null, "mean_phonon_energy_meV": null, "huang_rhys_factor": null, "classical_barrier_to_nonradiative_capture_eV": null, "emission_peak_if_radiative_eV": null, "emission_width_at_300_K_eV": null}}, "structure": {"cell": {"a": 5.561, "b": 6.41, "c": 5.206}, "sites": [["Zn", "4a", 0.0792, 0.1336, 0], ["Ga", "4a", 0.0876, 0.6168, 0.0008], ["O", "4a", 0.0735, 0.1325, 0.3904], ["N", "4a", 0.0905, 0.6184, 0.3694]], "relaxed_in": "r²SCAN", "starting_structure": "a calculated one from the Open Quantum Materials Database"}, "ground_state": {"method": "r²SCAN", "program": "our DFT code", "energy_above_hull_meV_per_atom": 10, "magnetic_order": "none"}, "notes_on_the_results": {"notes": ["Aligned by the mean electrostatic potential, HSE06's valence-band top lies 0.64 eV below r²SCAN's, and its conduction-band bottom 0.32 eV above r²SCAN's, whose gap is 1.72 eV with the supercell's settings. Unless it is said below, a deep level stays put while those edges move, so its depth changes by that edge's shift.", "The formation energies and levels are from single points in our DFT code with r²SCAN, at the same k-point, on the structures that VASP relaxed: the perfect cell's and the defect's at charges of +1, 0 and −1, and also as the trapped hole distorts it. The elements' energies are our DFT code's too, as the chemical potentials are. The structures, the spins, the orbitals that decide which states count and the relaxation that follows a capture are VASP's. So are r²SCAN's own gap and band edges above.", "At a charge of −1, it has 3 Ga at 1.91 Å and 1 Zn at 1.94 Å, where N had 3 Ga at 1.92 Å and 1 Zn at 1.97 Å. At a charge of 0, with one unpaired electron and 41% of the atoms' spin on one C, it has 3 Ga at 1.96 Å and 1 Zn at 2.02 Å, where N had 3 Ga at 1.92 Å and 1 Zn at 1.97 Å. At a charge of +1, with two unpaired electrons and 37% of the atoms' spin on one C, it has 3 Ga at 1.97 to 2.02 Å and 1 Zn at 2.06 Å, where N had 3 Ga at 1.92 Å and 1 Zn at 1.97 Å.", "By these energies the crystal can't form from N₂ and O₂ at 1000 K and 1 bar (−1.03 eV for N and −1.10 eV for O), so the growth that needs the least of those gases is taken, whether or not it is the best.", "At a charge of −1 the defect can capture a hole from the valence-band top, which frees 1.43 eV. The energy that the atoms then give to phonons is uncertain, since before they move the captured carrier may lie partly in a band, so it isn't given, and nor is what follows from it. Any error in HSE06's gap passes into these energies.", "With two or more holes, this defect may have a lower structure than the search found, since the atoms around it can then bond or move in more ways than were tried. So the values that this is likeliest to change aren't given, and the others are for the structures that were found.", "The remaining notes are on the crystal's structure and ground state.", "The crystal lies 10 meV per atom above another structure of this formula, one from our own calculations in space group P3m1."]}, "run_times": {"this_property": ["Our DFT code, r²SCAN single point (16 atoms, 48 k-points): 11 s on 4 vCPUs (AMD EPYC).", "Our DFT code, HSE06 single point (16 atoms, 54 k-points): 50 s on 16 vCPUs (AMD EPYC).", "Our DFT code, r²SCAN single point with band energies (16 atoms, 108 k-points, bands at 4 k-points): 19 s on 4 vCPUs (AMD EPYC).", "Our DFT code, r²SCAN DFPT Γ-point phonons, permittivity and Born charges with their ground state (16 atoms, 96 k-points, further k-points of its own for the field's response): 70 s on 16 vCPUs (AMD EPYC).", "pydefect, finite-size charge corrections, 16 runs: 2 to 3 s each on 4 vCPUs (AMD EPYC), summing to 43 s.", "Our DFT code, r²SCAN single point, 5 runs (64 atoms, 1 k-point): from 15 s (charged cell) to 38 s (spin-polarised) on 4 vCPUs (Intel Xeon), summing to 2.4 min.", "Our DFT code, r²SCAN single point with band energies (16 atoms, 108 k-points, bands at 14 k-points): 31 s on 4 vCPUs (Intel Xeon).", "Its runs, timed or not, include those on the perfect crystal, and any on an element, but not those behind its hull of competing phases."]}}